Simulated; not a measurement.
{"formula": "ZrTiCu2Ge4", "space_group": "P4mm", "property": "optical response and colour of a metal", "method": {"name": "r²SCAN", "program": "dft", "known_error": "In our tests on 21 metals, its reflectance near 633 nm missed the measured one by 4 percentage points in the median, but by 19 to 28 in copper, TiN and AuAl₂, and in an earlier test by 38 in VN."}, "notes": ["The spectrum is that of independent particles, without local fields or spin–orbit coupling. The free electrons' damping isn't calculated, but taken as 0.1 eV. The transitions between bands are smeared by 0.1 eV, and their lifetimes, which would smooth peaks and dips, are left out.", "A reflectance is a flat surface's at normal incidence, and the colour is that of its mirror reflection in daylight. They and ε are means over polarisations. The film is free-standing and has that mean ε, and the sunlight is AM1.5G. The sphere is far smaller than the wavelength, and a value for a range is a mean over photon energy.", "r²SCAN puts the filled d bands of Cu too high, so any transitions from them begin too low, in a true metal by some tenths of an eV.", "The lowest plasmon is taken as the first energy at which ε₁ rises through zero with an ε₂ under 2, or under 5 if that zero is sharp. The strongest peak of energy loss can lie far higher. Over 8 eV ε₁ often grazes zero, so the plasmon can be many eV wide, and another zero could have counted. Its energy hasn't been tested against measurement."], "values": {"unscreened_plasma_energy_of_free_electrons_eV": 4.1, "least_unscreened_plasma_energy_over_polarisations_eV": 3.33, "polarisation_of_plasmon_and_onset": "across c", "lowest_plasmon_eV": 17.66, "interband_onset_eV": null, "reflectance_percent": {"450 nm": 51, "550 nm": 56, "633 nm": 54, "650 nm": 54}, "permittivity_at_633_nm": {"ε1": 4.3, "ε2": 25}, "interband_ε2": {"0.5 eV": 41, "0.75 eV": 28, "1 eV": 28, "1.25 eV": 37, "1.5 eV": 32, "2 eV": 25, "3 eV": 18, "5 eV": 11}, "colour_CIELAB": {"L*": 79, "a*": -1, "b*": 3, "C*": 3}, "sunlight_absorbed_by_an_opaque_piece_percent": 42, "daylight_through_a_10_nm_film_percent": 19, "width_of_hyperbolic_range_eV": 0.0, "absorption_of_a_small_sphere_in_water_um2_per_um3": {"400 to 700 nm": 12, "700 to 1350 nm": 4.2}, "mean_interband_ε2_from_800_to_2500_nm": 31}, "structure": {"cell": {"a": 3.734, "c": 8.998}, "sites": [["Zr", "1a", 0, 0, 0], ["Ti", "1b", 0.5, 0.5, 0.4717], ["Cu", "2c", 0.5, 0, 0.7254], ["Ge", "1a", 0, 0, 0.5476], ["Ge", "1b", 0.5, 0.5, 0.9034], ["Ge", "2c", 0.5, 0, 0.245]], "relaxed_in": "r²SCAN", "starting_structure": "a calculated one from the Open Quantum Materials Database"}, "ground_state": {"method": "r²SCAN", "program": "dft", "energy_above_hull_meV_per_atom": 15, "magnetic_order": "none"}, "notes_on_the_results": {"notes": ["The free electrons' plasma energy is 4.10 eV (4.4 across c and 3.3 along c). The plasmon is given for light polarised across c, where the crystal conducts best. That polarisation's ε₁ first rises through zero at 0.90 eV, but with an ε₂ of 28 that is too damped to count as a plasmon. The lowest zero that is sharp, or has little loss, is the plasmon at 17.66 eV.", "Up to 8 eV, the mean ε₂ of the transitions between bands has a local peak of 38 at 1.2 eV. For light polarised across c, the ε₂ of the transitions between bands is already over 1 at 0.3 eV, the lowest energy that is looked at, so no onset is given. A clear window, in which it stays under 1 just above the plasmon, is looked for only where the plasmon lies under 5 eV.", "At 633 nm, depending on the polarisation, it reflects 53% across c and 56% along c, a contrast of 3 points.", "The absorption of a small sphere of it in water has no strong, clear peak between 0.5 and 5 eV, but rises to 48 μm² per μm³ by 5 eV. The sphere's plasmon needs ε₁ near −3.5 and a small ε₂.", "From 2.26 eV to 2.69 eV, ε₁ is negative for one polarisation and positive for another, and that is the widest of several such stretches. But to count as hyperbolic it has to be larger in size than ε₂ in both, and no such range is 0.05 eV wide. Within that stretch it comes nearest at 2.59 eV, where ε is 0.91 + 19i across c and −0.91 + 19i along c."]}, "run_times": {"this_property": ["r²SCAN single point with independent-particle optics (8 atoms, 486 k-points, 109 bands, k·p interpolation between the k-points): 87 s on 4 vCPUs (AMD EPYC)."]}}